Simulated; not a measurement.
{"formula": "V2W5", "space_group": "C2/m", "property": "electric field gradients and quadrupole couplings", "method": {"name": "r²SCAN", "program": "dft", "known_error": "In our tests on 74 crystals, 83 quadrupole couplings of various elements lay typically 10% from the measured ones, and within 25% four times in five, though small ones can be far off."}, "notes": ["The gradients are for atoms at rest. Vzz is the tensor's principal value of largest size. A coupling is the size of eQVzz/h, for the isotope's tabulated quadrupole moment Q (Stone, IAEA, INDC(NDS)-0833, 2021). A site's number counts its element's sites in the structure's order.", "Spin–orbit coupling is left out, which can move the gradients at and beside W. In our tests it moved some heavy elements' by next to nothing, and Bi's in Bi₂Se₃ by over half.", "We haven't compared a gradient at W1, W2 and W3 with measurement, so the known error doesn't cover it."], "caution": "Some of these results are doubtful; see the notes after them.", "values": {"sites": {"V": {"Vzz_1e21_V_per_m2": 0.24, "asymmetry": 0.19, "Vzz_axis": "at 83° to its shortest bond (to W)", "isotope": "51V", "quadrupole_coupling_size_MHz": 0.307, "highest_NQR_line_MHz": 0.065}, "W1": {"Vzz_1e21_V_per_m2": 6.69, "asymmetry": 0.87}, "W2": {"Vzz_1e21_V_per_m2": -0.77, "asymmetry": 0.08}, "W3": {"Vzz_1e21_V_per_m2": -3.67, "asymmetry": 0.35}}}, "structure": {"cell": {"a": 9.845, "b": 3.115, "c": 6.96, "beta": 98.12}, "sites": [["V", "4i", 0.4292, 0, 0.2866], ["W", "2a", 0, 0, 0], ["W", "4i", 0.1412, 0, 0.4306], ["W", "4i", 0.2851, 0, 0.8559]], "relaxed_in": "r²SCAN", "starting_structure": "a calculated one from the Alexandria database"}, "ground_state": {"method": "r²SCAN", "program": "dft", "energy_above_hull_meV_per_atom": 3, "magnetic_order": "none"}, "notes_on_the_results": {"notes": ["At V, a coarser mesh of k-points changes the gradient by 8%.", "By Löwdin's projections, V's d orbitals hold 3.94 electrons, and dxy + dx²−y² − (dxz + dyz)/2 − dz² is +0.01, with z along the axis of Vzz. These counts move charge from anions to cations, so they compare only between sites with like neighbours, and to about 0.03 electron. A positive imbalance makes Vzz more positive, but uneven p orbitals, which aren't counted, often outweigh it.", "At W1, W2 and W3, a coarser mesh of k-points may change the gradient by up to a quarter, or by 0.04 × 10²¹ V/m² where it is small.", "Where the asymmetry is near 1, Vzz's sign and axis say little."]}, "run_times": {"this_property": ["r²SCAN single point with electric field gradients, 2 runs (7 atoms): 20 s (1,920 k-points) and 37 s (4,056 k-points) on 16 vCPUs (AMD EPYC).", "r²SCAN single point (7 atoms, 960 k-points): 12 s on 16 vCPUs (AMD EPYC).", "Together these used 18 vCPU-minutes."]}}